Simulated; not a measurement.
{"formula": "Lu3NiRh2", "space_group": "P4/mmm", "property": "Bader charges", "method": {"name": "r²SCAN, with Bader's analysis of the density", "program": "our DFT code", "known_error": "In our tests on over 100 crystals, our DFT code's and VASP's mean charges of an element differed by 0.01 e in the median, and by about 0.3 e at most, in perchlorates, where our DFT code's match a calculation with all the electrons."}, "notes": ["Sites are numbered by element in the order of the structure's list, and are given only where an element's atoms differ by 0.05 e or more.", "A Bader charge is not an oxidation state: in a salt it's usually smaller, and in an alloy it also counts how the atoms share the space.", "Our own script averages the atoms' charges, and gives any maximum of the density on a bond between two like atoms of a non-metal or metalloid to those atoms.", "Electrons between the atoms, as in an electride, count as an atom's unless the density has a maximum there."], "structure": {"cell": {"a": 3.297, "c": 10.06}, "sites": [["Lu", "1a", 0, 0, 0], ["Lu", "2g", 0, 0, 0.337], ["Ni", "1d", 0.5, 0.5, 0.5], ["Rh", "2h", 0.5, 0.5, 0.1691]], "relaxed_in": "r²SCAN", "starting_structure": "a calculated one from the Alexandria database"}, "values": {"mean_charges_e": {"Lu": 1.5, "Ni": -1.36, "Rh": -1.57}, "charges_of_unlike_sites_e": {"Lu1": 1.54, "Lu2": 1.48}, "mean_basin_volumes_Å3": {"Lu": 14.1, "Ni": 20.3, "Rh": 23.4}}, "ground_state": {"method": "r²SCAN", "program": "our DFT code", "energy_above_hull_meV_per_atom": 20, "magnetic_order": "none"}, "run_times": {"this_property": ["Our DFT code, r²SCAN single point with Bader charges (6 atoms, 864 k-points): 38 s on 4 vCPUs (Intel Xeon)."]}}